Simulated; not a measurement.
{"series": "Permittivity and gap: a (hkl) superlattice of rock-salt MgO and BeO, with 4 and 2 planes of cations in turn, stress-free", "what_changes": "the layers' plane", "about": "These values are gathered from the members' own records, and the series may have further members that aren't given here. A pair of members is compared in the methods that have both. The methods disagree on it if two put it in opposite orders, each by more than any stated margin, and it's otherwise too close to tell if one is within that margin. Signs are counted likewise. A percentage is null where the mean size is within the margin. Agreement between methods doesn't show that they're right.", "quantities": [{"quantity": "1000 over the static permittivity normal to the layers", "methods_and_checks": ["DFT in VASP at 0 K, in small ordered cells, from structures that the learned potential PET-MAD proposed. Each functional has its own relaxations. Of the checks against measurements that bear on such cells, r²SCAN+rVV10 passed 2 and missed none, as the members' records say. None was of a superlattice. Measured films of about Mg₁₃Be₃O₁₆ have a permittivity of 18 (Lee and others), nearly twice MgO's, which this method misses: r²SCAN+rVV10 gives about 9.6, against MgO's 9.5."], "members": [{"member": "(001)", "note": "By formal charges, its ions' shifts give a polarisation in µC/cm² of 53.9 in r²SCAN+rVV10, 54.2 in PBEsol and 54.5 in the LDA. Its own record lists a doubt.", "r²SCAN+rVV10": 83.3, "PBEsol": 83.7, "LDA": 88.7}, {"member": "(110)", "note": "By formal charges, its ions' shifts give a polarisation in µC/cm² of 47.8 in r²SCAN+rVV10, 47.4 in PBEsol and 47.1 in the LDA.", "r²SCAN+rVV10": 126.6, "PBEsol": 115.2, "LDA": 112.4}, {"member": "(111)", "r²SCAN+rVV10": 125.1, "PBEsol": 120.3, "LDA": 126.7}], "agreement": {"margin": 0.9, "all methods": {"on_each_member's_sign": {"agree": 3, "disagree": 0}, "on_each_pair's_order": {"agree": 2, "disagree": 1}}, "PBEsol against r²SCAN+rVV10": {"on_each_member's_sign": {"agree": 3, "disagree": 0}, "on_each_pair's_order": {"agree": 2, "disagree": 1}, "mean_difference": -5.27, "mean_absolute_difference_as_percent_of_the_mean_size": 5.0, "mean_absolute_difference_in_changes_between_members_as_percent_of_their_mean_size": 27.3}, "LDA against r²SCAN+rVV10": {"on_each_member's_sign": {"agree": 3, "disagree": 0}, "on_each_pair's_order": {"agree": 2, "disagree": 1}, "mean_difference": -2.4, "mean_absolute_difference_as_percent_of_the_mean_size": 6.3, "mean_absolute_difference_in_changes_between_members_as_percent_of_their_mean_size": 45.3}}}, {"quantity": "1000 over the mean static permittivity", "methods_and_checks": ["DFT in VASP at 0 K, in small ordered cells, from structures that the learned potential PET-MAD proposed. Each functional has its own relaxations. Of the checks against measurements that bear on such cells, r²SCAN+rVV10 passed 2 and missed none, as the members' records say. None was of a superlattice. Measured films of about Mg₁₃Be₃O₁₆ have a permittivity of 18 (Lee and others), nearly twice MgO's, which this method misses: r²SCAN+rVV10 gives about 9.6, against MgO's 9.5."], "members": [{"member": "(001)", "note": "By formal charges, its ions' shifts give a polarisation in µC/cm² of 53.9 in r²SCAN+rVV10, 54.2 in PBEsol and 54.5 in the LDA. Its own record lists a doubt.", "r²SCAN+rVV10": 91.4, "PBEsol": 88.2, "LDA": 94.2}, {"member": "(110)", "note": "By formal charges, its ions' shifts give a polarisation in µC/cm² of 47.8 in r²SCAN+rVV10, 47.4 in PBEsol and 47.1 in the LDA.", "r²SCAN+rVV10": 105.3, "PBEsol": 93.6, "LDA": 91.0}, {"member": "(111)", "r²SCAN+rVV10": 110.6, "PBEsol": 107.3, "LDA": 114.0}], "agreement": {"margin": 0.8, "all methods": {"on_each_member's_sign": {"agree": 3, "disagree": 0}, "on_each_pair's_order": {"agree": 2, "disagree": 1}}, "PBEsol against r²SCAN+rVV10": {"on_each_member's_sign": {"agree": 3, "disagree": 0}, "on_each_pair's_order": {"agree": 3, "disagree": 0}, "mean_difference": -6.07, "mean_absolute_difference_as_percent_of_the_mean_size": 5.9, "mean_absolute_difference_in_changes_between_members_as_percent_of_their_mean_size": 44.3}, "LDA against r²SCAN+rVV10": {"on_each_member's_sign": {"agree": 3, "disagree": 0}, "on_each_pair's_order": {"agree": 2, "disagree": 1}, "mean_difference": -2.7, "mean_absolute_difference_as_percent_of_the_mean_size": 6.7, "mean_absolute_difference_in_changes_between_members_as_percent_of_their_mean_size": 92.2}}}, {"quantity": "the permittivity between fields of ±1 MV/cm normal to the layers", "methods_and_checks": ["DFT in VASP at 0 K, in small ordered cells, from structures that the learned potential PET-MAD proposed. Each functional has its own relaxations. For such cells it has no check against measurements."], "members": [{"member": "(001)", "note": "Its own record lists a doubt.", "r²SCAN+rVV10": 12.0, "PBEsol": 12.0, "LDA": 11.3}, {"member": "(110)", "r²SCAN+rVV10": 7.9, "PBEsol": 8.68, "LDA": 8.89}, {"member": "(111)", "r²SCAN+rVV10": 8.0, "PBEsol": 8.31, "LDA": 7.9}], "agreement": {"margin": 0.3, "all methods": {"on_each_member's_sign": {"agree": 3, "disagree": 0}, "on_each_pair's_order": {"agree": 2, "disagree": 0, "too_close_to_tell": 1}}, "PBEsol against r²SCAN+rVV10": {"on_each_member's_sign": {"agree": 3, "disagree": 0}, "on_each_pair's_order": {"agree": 2, "disagree": 0, "too_close_to_tell": 1}, "mean_difference": 0.363, "mean_absolute_difference_as_percent_of_the_mean_size": 3.9, "mean_absolute_difference_in_changes_between_members_as_percent_of_their_mean_size": 19.0}, "LDA against r²SCAN+rVV10": {"on_each_member's_sign": {"agree": 3, "disagree": 0}, "on_each_pair's_order": {"agree": 2, "disagree": 0, "too_close_to_tell": 1}, "mean_difference": 0.0633, "mean_absolute_difference_as_percent_of_the_mean_size": 6.4, "mean_absolute_difference_in_changes_between_members_as_percent_of_their_mean_size": 41.2}}}, {"quantity": "the gap, in eV", "methods_and_checks": ["DFT in VASP at 0 K, in small ordered cells, from structures that the learned potential PET-MAD proposed. Each functional has its own relaxations, but for the hybrids and any G₀W₀, which are on the r²SCAN+rVV10 structures. Of the checks against measurements that bear on such cells, HSE06 passed 1 and missed none, as the members' records say. None was of a superlattice."], "members": [{"member": "(001)", "note": "Its own record lists a doubt.", "r²SCAN+rVV10": 5.4, "PBEsol": 4.29, "LDA": 4.63, "HSE06": 6.36, "dielectric-dependent hybrid": 7.74}, {"member": "(110)", "r²SCAN+rVV10": 5.74, "PBEsol": 4.71, "LDA": 5.03, "HSE06": 6.71, "dielectric-dependent hybrid": 8.17}, {"member": "(111)", "r²SCAN+rVV10": 5.93, "PBEsol": 4.88, "LDA": 5.26, "HSE06": 6.92, "dielectric-dependent hybrid": 8.42}], "agreement": {"margin": 0.02, "all methods": {"on_each_member's_sign": {"agree": 3, "disagree": 0}, "on_each_pair's_order": {"agree": 3, "disagree": 0}}, "PBEsol against r²SCAN+rVV10": {"on_each_member's_sign": {"agree": 3, "disagree": 0}, "on_each_pair's_order": {"agree": 3, "disagree": 0}, "mean_difference": -1.06, "mean_absolute_difference_as_percent_of_the_mean_size": 18.7, "mean_absolute_difference_in_changes_between_members_as_percent_of_their_mean_size": 15.1}, "LDA against r²SCAN+rVV10": {"on_each_member's_sign": {"agree": 3, "disagree": 0}, "on_each_pair's_order": {"agree": 3, "disagree": 0}, "mean_difference": -0.717, "mean_absolute_difference_as_percent_of_the_mean_size": 12.6, "mean_absolute_difference_in_changes_between_members_as_percent_of_their_mean_size": 18.9}, "HSE06 against r²SCAN+rVV10": {"on_each_member's_sign": {"agree": 3, "disagree": 0}, "on_each_pair's_order": {"agree": 3, "disagree": 0}, "mean_difference": 0.973, "mean_absolute_difference_as_percent_of_the_mean_size": 17.1, "mean_absolute_difference_in_changes_between_members_as_percent_of_their_mean_size": 5.7}, "dielectric-dependent hybrid against r²SCAN+rVV10": {"on_each_member's_sign": {"agree": 3, "disagree": 0}, "on_each_pair's_order": {"agree": 3, "disagree": 0}, "mean_difference": 2.42, "mean_absolute_difference_as_percent_of_the_mean_size": 42.5, "mean_absolute_difference_in_changes_between_members_as_percent_of_their_mean_size": 28.3}}}]}